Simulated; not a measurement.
{"formula": "CdGeAsP", "space_group": "I2_12_12_1", "property": "point defect", "of": {"defect": "O on P's site"}, "method": {"name": "HSE06 supercell at one k-point, with the atoms held where r²SCAN left them after a search in PBEsol, and corrected for its size", "program": "VASP 6.6.1, with our DFT code for the band gap and the permittivities, and pydefect 0.10.1 for the correction"}, "notes": ["Charges from +1 to −1 were calculated, in a supercell of 48 atoms whose images lie 10.8 Å apart. There, at one mean-value k-point, away from Γ, VASP relaxed nine defect structures with PBEsol, and then, with r²SCAN, the best at each charge that the defect held. A relaxation stops, often at its first step in the second functional, once it is predicted to gain under 4 meV more in the first or 8 meV in the second, and that gain is counted. One that runs out of steps may have up to 50 meV left. The size correction (after Kumagai and Oba) uses a static permittivity of 14.8 to 14.9 by axis.", "Only the nearest neighbours are listed, so longer bonds may be left out."], "structure": {"cell": {"a": 5.821, "b": 5.907, "c": 11.077}, "sites": [["Cd", "4c", 0, 0.25, 0.1162], ["Ge", "4c", 0, 0.25, 0.622], ["As", "4a", 0.2748, 0, 0.25], ["P", "4b", 0.25, 0.5369, 0]], "relaxed_in": "r²SCAN", "starting_structure": "a calculated one from the Materials Project"}, "values": {"host_band_gap_eV": 1.05, "stable_charges": [1, -1], "transition_levels": [{"charges": "+1/-1", "above_valence_band_eV": 0.83, "below_conduction_band_eV": 0.22}]}, "ground_state": {"method": "r²SCAN", "program": "our DFT code", "energy_above_hull_meV_per_atom": 6, "magnetic_order": "none"}, "notes_on_the_results": {"notes": ["VASP then ran HSE06 on three of the defect's structures and on the perfect cell, with the atoms held. Those are the states that were stable in r²SCAN or might become so, and the hybrid hasn't tested any other charge. The valence-band top is the perfect cell's highest level, moved by r²SCAN's step from its k-point to the true top, and the gap of 1.1 eV is HSE06's by our DFT code.", "As the Fermi level rises through the gap, the defect's charge goes from +1 to −1. (+1/−1) lies 0.83 eV above the valence-band top and 0.22 eV below the conduction-band bottom. It takes more than one electron at once (negative U), and there the charge 0 lies 0.22 eV higher by a hydrogen-like estimate.", "Counting from the valence-band top, the study from r²SCAN's energies, in the same gap, has (+1/−1) at 0.70 eV.", "At a charge of +1, it has 2 Ge at 1.88 Å, where P had 2 Ge at 2.35 Å and 2 Cd at 2.58 Å (of which 2 Cd are now 3.25 to 3.31 Å away), and lies 0.5 Å off the site. At a charge of −1, it has 1 Ge at 1.80 Å and 2 Cd at 2.27 to 2.36 Å, where P had 2 Ge at 2.35 Å and 2 Cd at 2.58 Å (of which 1 Ge is now 2.89 Å away), and lies 0.8 Å off the site.", "The remaining notes are on the crystal's structure and ground state.", "At its size, the gap in r²SCAN is typically 20 to 40% too narrow, by our tests, and can be under half the real one."], "on_the_method": {"known_error": "Twenty donors' levels were 0.13 eV from measured ones on average, but the eight deeper than 0.1 eV were 0.3 off and the worst 1.2."}}, "run_times": {"this_property": ["Our DFT code, r²SCAN single point (8 atoms, 48 k-points): 10 s on 4 vCPUs (Intel Xeon Platinum 8259CL).", "Our DFT code, HSE06 single point with band energies (8 atoms, 75 k-points, bands at 3 k-points): 67 s on 16 vCPUs (AMD EPYC).", "Our DFT code, r²SCAN single point with band energies (8 atoms, 5×5×5 k-mesh, bands at 4 k-points): 13 s on 4 vCPUs (Intel Xeon).", "Our DFT code, r²SCAN DFPT Γ-point phonons, permittivity and Born charges with their ground state (8 atoms, 200 k-points, further k-points of its own for the field's response): 2.5 min on 16 vCPUs (AMD EPYC).", "pydefect, finite-size charge corrections, 10 runs: 2 to 3 s each on 4 vCPUs, summing to 21 s.", "Its runs, timed or not, include those on the perfect crystal, and the semilocal search for the defect's structures."]}}